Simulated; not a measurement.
{"formula": "Rb3CeAc3O8", "space_group": "R-3m", "property": "relaxed structure and formation energy", "method": {"name": "r²SCAN", "program": "dft", "known_error": "On oxides and halides in our tests, it missed measured formation enthalpies by 0.07 eV per atom and volumes by 1% on average."}, "notes": ["A learned potential took the relaxation's first steps, and DFT finished it. No distortion of lower symmetry was looked for, except any that an order of spins or orbitals brings, so the crystal may be unstable against one.", "The values with spin–orbit coupling rest on a further run, with no atom moved. All the others leave it out.", "The hull is built from a list of measured and predicted phases of these elements, in the same method. Most of those were relaxed by a learned potential and then loosely by DFT, which in a few left the potential's cell as it was.", "A label such as O1 counts that element's sites, in the structure's order.", "The formation energy is relative to bcc Rb, fcc Ce, fcc Ac and O₂ molecules.", "Our list of phases has no other structure of this formula, so none was compared.", "Actinium has no stable isotope, so this crystal is radioactive.", "The gap in r²SCAN is typically 20 to 30% too narrow, by our tests.", "With spin–orbit coupling a gap in r²SCAN is usually too narrow, so it needn't be nearer the real one than the gap without."], "structure": {"cell": {"a": 7.601, "c": 19.767}, "sites": [["Rb", "9d", 0.5, 0, 0.5], ["Ce", "3a", 0, 0, 0], ["Ac", "9e", 0.5, 0, 0], ["O", "6c", 0, 0, 0.2716], ["O", "18h", 0.152, 0.848, 0.0565]], "relaxed_in": "r²SCAN", "before_relaxation": {"source": "a calculated one from the Alexandria database", "space_group": "R-3m", "cell": {"a": 7.625, "c": 20.011}, "sites": [["Rb", "9d", 0.5, 0, 0.5], ["Ce", "3a", 0, 0, 0], ["Ac", "9e", 0.5, 0, 0], ["O", "6c", 0, 0, 0.2719], ["O", "18h", 0.1528, 0.8472, 0.0559]]}}, "values": {"formation_energy_eV_per_atom": -2.924, "energy_above_hull_meV_per_atom": 34, "cohesive_energy_eV_per_atom": 5.56, "band_gap_eV": 2.57, "gap_is_direct": false, "least_direct_gap_eV": 2.59, "density_g_per_cm3": 6.07, "volume_Å3_per_atom": 21.98, "magnetic_order": "none", "formation_energy_with_spin_orbit_eV_per_atom": -2.924, "band_gap_with_spin_orbit_eV": 2.22, "least_direct_gap_with_spin_orbit_eV": 2.25, "dimensions_of_bonding": 3, "is_polar": false, "nearest_neighbours_Å": {"Ce–O": 2.29, "Ac–O": 2.51, "Rb–O": 3.02}, "neighbours": {"Rb": "6 O (2 at 3.02 and 4 at 3.03 Å)", "Ce": "6 O at 2.29 Å [CeO₆ octahedron, angles 82 to 98°]", "Ac": "6 O (2 at 2.51 and 4 at 2.55 Å) [AcO₆ octahedron, angles 72 to 108°]", "O1": "3 Ac at 2.51 Å and 3 Rb at 3.02 Å", "O2": "1 Ce at 2.29 Å, 2 Ac at 2.55 Å and 2 Rb at 3.03 Å"}, "shortest_distances_of_other_pairs_Å": {"Rb–Rb": 3.8, "Ce–Ac": 3.8, "Ac–Ac": 3.8, "Rb–Ce": 3.96, "Rb–Ac": 3.96}, "lowest_mixture_of_other_formulas": [{"formula": "Rb2CeO3", "space_group": "C2/m", "share_of_atoms": 0.4, "formation_energy_eV_per_atom": -2.564, "structure_is_from": "the Materials Project"}, {"formula": "Ac2O3", "space_group": "P-3m1", "share_of_atoms": 0.333, "formation_energy_eV_per_atom": -3.6, "structure_is_from": "the Materials Project"}, {"formula": "RbAcO2", "space_group": "R-3m", "share_of_atoms": 0.267, "formation_energy_eV_per_atom": -2.748, "structure_is_by_analogy": true}], "energy_above_that_mixture_meV_per_atom": 34}, "notes_on_the_results": {"notes": ["Through its 6 O, Ce shares edges with 6 Ac. Through its 6 O, Ac shares edges with 2 Ce and 4 Ac. That count leaves out Rb.", "No moments survive from a start with parallel spins.", "The band gap is indirect, from Γ to the zone-boundary point k = (0, 0.5, 1). The least direct gap lies at Γ. Here k is in the reciprocal axes of the conventional cell."]}, "run_times": {"relaxation_and_ground_state": ["The learned potential PET-MAD, first guess at the structure, which DFT may not use (15 atoms): 11 s on 4 vCPUs (Intel Xeon).", "r²SCAN single point, 3 runs (15 atoms): from 9 s (25 k-points) to 35 s (3×3×3 k-mesh, spin-polarised) on 4 vCPUs (Intel Xeon), summing to 67 s.", "r²SCAN relaxation (15 atoms, 3×3×3 k-mesh, 8 steps): 1.7 min on 4 vCPUs (Intel Xeon).", "r²SCAN single point with band energies, 2 runs (15 atoms, 3×3×3 k-mesh): 18 s (bands at 15 k-points) and 47 s (bands at 40 k-points) on 4 vCPUs (Intel Xeon).", "r²SCAN+SOC single point with band energies, 2 runs (15 atoms, 25 k-points): 23 s (bands at 10 k-points) and 2.3 min (with a search for the band edges over many further k-points) on 16 vCPUs (AMD EPYC).", "Together these used 59 vCPU-minutes."]}}